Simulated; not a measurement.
{"formula": "SrMg9Ir2", "space_group": "I4_1/amd", "property": "Bader charges", "method": {"name": "r²SCAN, with Bader's analysis of the density", "program": "our DFT code", "known_error": "In our tests on over 100 crystals, our DFT code's and VASP's mean charges of an element differed by 0.01 e in the median, and by about 0.3 e at most, in perchlorates, where our DFT code's match a calculation with all the electrons."}, "notes": ["Sites are numbered by element in the order of the structure's list, and are given only where an element's atoms differ by 0.05 e or more.", "A Bader charge is not an oxidation state: in a salt it's usually smaller, and in an alloy it also counts how the atoms share the space.", "Our own script averages the atoms' charges, and gives any maximum of the density on a bond between two like atoms of a non-metal or metalloid to those atoms.", "Electrons between the atoms, as in an electride, count as an atom's unless the density has a maximum there.", "The values leave out spin–orbit coupling."], "values": {"mean_charges_e": {"Sr": 1.33, "Mg": 1.08, "Ir": -5.55}, "charges_of_unlike_sites_e": {"Mg1": 1.45, "Mg2": 1.04}, "mean_basin_volumes_Å3": {"Sr": 22.9, "Mg": 11.8, "Ir": 64.4}}, "structure": {"origin_choice": 2, "cell": {"a": 11.613, "c": 7.647}, "sites": [["Sr", "4a", 0, 0.75, 0.125], ["Mg", "4b", 0, 0.25, 0.375], ["Mg", "32i", 0.123, 0.0522, 0.2012], ["Ir", "8d", 0, 0, 0.5]], "relaxed_in": "r²SCAN", "starting_structure": "a calculated one from the Alexandria database"}, "ground_state": {"method": "r²SCAN", "program": "our DFT code", "energy_above_hull_meV_per_atom": 32, "magnetic_order": "none"}, "run_times": {"this_property": ["Our DFT code, r²SCAN single point with Bader charges (24 atoms, 180 k-points): 34 s on 16 vCPUs (AMD EPYC)."]}}